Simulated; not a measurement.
{"formula": "La2SnI8", "space_group": "C2/m", "property": "effective masses", "method": {"name": "r²SCAN+rVV10 without spin–orbit coupling or phonons, as the bare bands' conductivity masses, averaged over each edge's carriers at 300 K", "program": "The DFT code and BoltzTraP2 26.3.1", "known_error": "In our tests against HSE06 with spin–orbit coupling, r²SCAN's mean masses were 8% off for the electrons of 12 semiconductors and 13% off for the holes of nine, which were mostly too light."}, "notes": ["A carrier's mass is the harmonic mean over directions.", "The distance to the next band is the least at one k-point, among the states within 0.1 eV of the edge.", "A density-of-states mass gives the effective density of states at 300 K, and can lie under the conductivity mass where a band isn't parabolic.", "Spin–orbit coupling on its heavy atoms can change the masses markedly.", "Coordinates of k are in the reciprocal axes of the conventional cell.", "The remaining notes are on the crystal's structure and ground state.", "The gap of a halide in r²SCAN+rVV10 is typically 25 to 35% too narrow, by our tests.", "With spin–orbit coupling a gap in r²SCAN+rVV10 is usually too narrow, so it needn't be nearer the real one than the gap without."], "structure": {"cell": {"a": 23.731, "b": 4.453, "c": 8.511, "beta": 93.34}, "sites": [["La", "4i", 0.3417, 0, 0.6743], ["Sn", "2a", 0, 0, 0], ["I", "4i", 0.1092, 0, 0.5454], ["I", "4i", 0.1343, 0, 0.034], ["I", "4i", 0.2613, 0, 0.312], ["I", "4i", 0.4851, 0, 0.7404]], "relaxed_in": "r²SCAN+rVV10", "starting_structure": "a calculated one from the Alexandria database"}, "values": {"electron_mass_mₑ": 2.0, "electron_masses_by_direction_mₑ": {"along b": 1.3, "along c": 2.1, "normal to the bc plane": 4.1}, "electron_mass_within_layers_mₑ": 1.9, "electron_density_of_states_mass_mₑ": 1.7, "effective_density_of_conduction_states_at_300_K_per_cm3": 5.6e+19, "conduction_bottom_at": "Γ", "distance_to_the_next_conduction_band_eV": 0.03, "hole_mass_mₑ": 1.6, "hole_masses_by_direction_mₑ": {"at 21° from [101]": 0.74, "along b": 2.3, "at 30° from [10−1]": 8.9}, "hole_mass_within_layers_mₑ": 1.1, "hole_density_of_states_mass_mₑ": 3.8, "effective_density_of_valence_states_at_300_K_per_cm3": 1.9e+20, "valence_top_at": "zone-boundary point k = (0, 0, 0.5)", "distance_to_the_next_valence_band_eV": 0.54}, "ground_state": {"method": "r²SCAN+rVV10", "program": "dft", "energy_above_hull_meV_per_atom": 25, "magnetic_order": "none"}, "run_times": {"this_property": ["r²SCAN+rVV10 single point with band energies, 5 runs (11 atoms, 25 k-points): from 7 s (bands at 40 k-points) to 33 s (bands at 227 k-points) on 16 vCPUs, summing to 1.7 min.", "r²SCAN+rVV10 single point with band energies (11 atoms, 25 k-points, bands at 1 k-point): 13 s on 4 vCPUs (Intel Xeon).", "BoltzTraP2, band interpolation and Boltzmann transport (11 atoms, 14 bands, 495 irreducible k-points): 9 s on 4 vCPUs (AMD EPYC).", "Together these used 28 vCPU-minutes."]}}